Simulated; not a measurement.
{"formula": "Sc3CoSi2", "space_group": "Pnma", "property": "orbital make-up of the electronic states", "method": {"name": "r²SCAN, with Löwdin's projections of the states", "program": "our DFT code", "known_error": "In our tests on 61 crystals, our DFT code and VASP agreed within 0.05 eV on a centre and 1 point on a share nine times in ten, but another choice of orbitals often changes a share by 10 to 60% of itself, and typically moves a centre by 0.1 eV, or by 0.3 for an early metal's d and 0.7 for a metal's p."}, "notes": ["Our DFT code projects the states on free atoms' orbitals, made orthogonal by Löwdin's method, and our own script averages over energy, so counts and shares are approximate.", "A shell's centre is the mean energy of the middle 80% of its filled states, over all its element's atoms, and its marks are the means around their 10% and 90% points. Its count includes its share of the bonds, so a formally empty shell has one too.", "Energies are from the Fermi level, and states are counted down to −12 eV, or −17 for Sc 3d and Si 3p. A shell may have gaps between its marks, so its centre is a mean and needn't be a level. Weight in a distant band can pull a mark far out, and the centre too.", "Densities of states are of both spins, and are converged to about 5%, except beside narrow peaks and in dips. Those at the Fermi level are averaged over about 0.1 eV, so beside a steep edge they take in its tail.", "The rest of the states lies in shells that aren't named, such as most elements' outer s, or in no orbital, as between the atoms. Most metals' empty p shells aren't projected on, so their neighbours' counts and shares take in part of that weight.", "The d shell of Sc is wide enough to take in part of the neighbours' states, so its weight in the filled states and at the Fermi level can be too high.", "The remaining notes are on the crystal's structure and ground state.", "r²SCAN puts the magnetic metals Cr, Fe and Co too low in energy beside many of their compounds, so one that has been made can seem unstable, most of all where that element is among its competing phases.", "r²SCAN can give a metal moments that are too large, or that the real one lacks, and can choose the wrong order."], "caution": "The crystal's structure or ground state is in some doubt; see the notes after the results.", "structure": {"cell": {"a": 10.698, "b": 4.019, "c": 9.908}, "sites": [["Sc", "4c", 0.0516, 0.25, 0.1324], ["Sc", "4c", 0.2266, 0.25, 0.8058], ["Sc", "4c", 0.3668, 0.25, 0.0701], ["Co", "4c", 0.1223, 0.25, 0.3821], ["Si", "4c", 0.3112, 0.25, 0.5039], ["Si", "4c", 0.4868, 0.25, 0.8266]], "relaxed_in": "r²SCAN", "starting_structure": "a calculated one from the Alexandria database"}, "values": {"filled_shells": {"Sc 3d": {"electrons_per_atom": 1.9, "centre_eV": -1.9, "lower_mark_eV": -5.4, "upper_mark_eV": -0.4}, "Co 3d": {"electrons_per_atom": 7.9, "centre_eV": -1.94, "lower_mark_eV": -3.3, "upper_mark_eV": -0.7}, "Si 3p": {"electrons_per_atom": 3.4, "centre_eV": -2.63, "lower_mark_eV": -4.4, "upper_mark_eV": -0.8}}, "states_at_the_fermi_level_per_eV_per_atom": 0.48, "mean_states_per_eV_per_atom_in_ranges_from_the_fermi_level": {"−1.5 to 0 eV": 0.81, "−0.3 to 0 eV": 0.48, "0 to 0.3 eV": 0.56, "0 to 1.5 eV": 0.74}, "shares_at_the_fermi_level_percent": {"Sc 3d": 55, "Co 3d": 21, "Si 3p": 14, "the rest": 10}, "states_at_the_fermi_level_per_eV_per_atom_of_its_element": {"Sc 3d": 0.53, "Co 3d": 0.6, "Si 3p": 0.2}}, "ground_state": {"method": "r²SCAN", "program": "our DFT code", "energy_above_hull_meV_per_atom": 62, "magnetic_order": "ferrimagnetic", "kind_of_order_is_decided_in_this_method": false}, "notes_on_the_results": {"notes": ["Within 1.5 eV of the Fermi level the density of states, per eV and atom and averaged over about 0.1 eV, is highest (1.08) at the lower end of that range. Within 1.5 eV of the Fermi level it is lowest (0.45) at −0.10 eV.", "The remaining notes are on the crystal's structure and ground state.", "The magnetic order is undecided, since the lowest states are too close to rank with confidence."]}, "run_times": {"this_property": ["Our DFT code, r²SCAN single point with density of states (24 atoms, 144 k-points, 672-point k-mesh for the density of states, spin-polarised): 3.1 min on 16 vCPUs (AMD EPYC)."]}}